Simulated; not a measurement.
{"formula": "Na2Lu2B2TeO10", "space_group": "P2_1/c", "property": "infrared spectrum", "method": {"name": "r²SCAN, from the harmonic vibrations at Γ and the Born charges", "program": "dft", "known_error": "In our tests of r²SCAN on 200 measured infrared and Raman lines of 41 crystals, half of the frequencies were within 1.6% and nine in ten within 7%, soft ones worst, but no intensity was compared with a measurement."}, "notes": ["By symmetry, the optical modes are 24Ag + 24Bg, seen in Raman spectra alone; and 26Au + 25Bu, seen in infrared spectra alone.", "Only a few kinds of bond are examined in naming a mode's motion, so it may also stretch others.", "The lines are at their harmonic, transverse frequencies. Stability away from Γ wasn't calculated. Intensities are areas, averaged over directions and for a mole of the formula as it's written. A relative one has the largest as 100, and is null where symmetry forbids the line. Brackets give the direction of the field that is absorbed. Only the main shares of the kinetic energy are given.", "The values leave out spin–orbit coupling.", "The remaining notes are on the crystal's structure and ground state.", "The gap in r²SCAN is typically 20 to 30% too narrow, by our tests."], "structure": {"cell": {"a": 6.245, "b": 9.818, "c": 6.652, "beta": 103.54}, "sites": [["Na", "4e", 0.4158, 0.1109, 0.8307], ["Lu", "4e", 0.1265, 0.6663, 0.0225], ["B", "4e", 0.3378, 0.1, 0.3727], ["Te", "2a", 0, 0, 0], ["O", "4e", 0.0041, 0.1519, 0.8211], ["O", "4e", 0.1628, 0.6166, 0.3623], ["O", "4e", 0.1964, 0.0612, 0.4911], ["O", "4e", 0.2919, 0.063, 0.1616], ["O", "4e", 0.4774, 0.6718, 0.0516]], "relaxed_in": "r²SCAN", "starting_structure": "a measured one from the Crystallography Open Database"}, "values": {"infrared_active_lines": 51, "strongest_line_cm-1": 1379, "its_intensity_km_per_mol": 2950, "total_intensity_km_per_mol": 12484, "highest_polar_longitudinal_frequency_cm-1": 1469, "lines": [{"frequency_cm-1": 70, "symmetry": "Au (∥ b)", "relative_intensity": 0, "raman_active": false, "kinetic_energy": "Na 36%, Te 27%, O 19%"}, {"frequency_cm-1": 73, "symmetry": "Au (∥ b)", "relative_intensity": 0, "raman_active": false, "kinetic_energy": "Lu 57%, O 18%"}, {"frequency_cm-1": 89, "symmetry": "Bu (⊥ b)", "relative_intensity": 1, "raman_active": false, "kinetic_energy": "Lu 45%, Na 31%, O 15%"}, {"frequency_cm-1": 99, "symmetry": "Ag", "relative_intensity": null, "raman_active": true, "kinetic_energy": "Lu 67%, O 28%"}, {"frequency_cm-1": 102, "symmetry": "Ag", "relative_intensity": null, "raman_active": true, "kinetic_energy": "Lu 89%"}, {"frequency_cm-1": 107, "symmetry": "Au (∥ b)", "relative_intensity": 0, "raman_active": false, "kinetic_energy": "Lu 33%, Te 28%, O 26%"}, {"frequency_cm-1": 110, "symmetry": "Bg", "relative_intensity": null, "raman_active": true, "kinetic_energy": "Lu 76%"}, {"frequency_cm-1": 110, "symmetry": "Bu (⊥ b)", "relative_intensity": 0, "raman_active": false, "kinetic_energy": "Lu 45%, Na 29%"}, {"frequency_cm-1": 133, "symmetry": "Au (∥ b)", "relative_intensity": 0, "raman_active": false, "kinetic_energy": "Na 63%, Lu 22%"}, {"frequency_cm-1": 134, "symmetry": "Bu (⊥ b)", "relative_intensity": 0, "raman_active": false, "kinetic_energy": "Na 33%, Lu 27%, Te 22%"}, {"frequency_cm-1": 136, "symmetry": "Ag", "relative_intensity": null, "raman_active": true, "kinetic_energy": "Na 51%, Lu 25%, O 23%"}, {"frequency_cm-1": 139, "symmetry": "Bg", "relative_intensity": null, "raman_active": true, "kinetic_energy": "Lu 39%, O 34%, Na 26%"}, {"frequency_cm-1": 140, "symmetry": "Ag", "relative_intensity": null, "raman_active": true, "kinetic_energy": "Na 53%, Lu 42%"}, {"frequency_cm-1": 143, "symmetry": "Bg", "relative_intensity": null, "raman_active": true, "kinetic_energy": "Na 55%, Lu 27%, O 16%"}, {"frequency_cm-1": 149, "symmetry": "Bg", "relative_intensity": null, "raman_active": true, "kinetic_energy": "Na 50%, O 24%, Lu 23%"}, {"frequency_cm-1": 152, "symmetry": "Ag", "relative_intensity": null, "raman_active": true, "kinetic_energy": "Na 50%, O 37%"}, {"frequency_cm-1": 157, "symmetry": "Au (∥ b)", "relative_intensity": 5, "raman_active": false, "kinetic_energy": "Na 46%, O 21%, Lu 18%"}, {"frequency_cm-1": 157, "symmetry": "Ag", "relative_intensity": null, "raman_active": true, "kinetic_energy": "Lu 34%, O 31%, Na 30%"}, {"frequency_cm-1": 159, "symmetry": "Bu (⊥ b)", "relative_intensity": 5, "raman_active": false, "kinetic_energy": "Na 73%"}, {"frequency_cm-1": 162, "symmetry": "Bg", "relative_intensity": null, "raman_active": true, "kinetic_energy": "Na 58%, O 22%, Lu 18%"}, {"frequency_cm-1": 164, "symmetry": "Bg", "relative_intensity": null, "raman_active": true, "kinetic_energy": "Lu 86%"}, {"frequency_cm-1": 169, "symmetry": "Au (∥ b)", "relative_intensity": 0, "raman_active": false, "kinetic_energy": "Na 53%, O 26%, Te 18%"}, {"frequency_cm-1": 171, "symmetry": "Bu (⊥ b)", "relative_intensity": 0, "raman_active": false, "kinetic_energy": "O 35%, Na 30%, Te 24%"}, {"frequency_cm-1": 181, "symmetry": "Bu (⊥ b)", "relative_intensity": 7, "raman_active": false, "kinetic_energy": "O 33%, Na 25%, Te 24%"}, {"frequency_cm-1": 182, "symmetry": "Au (∥ b)", "relative_intensity": 4, "raman_active": false, "kinetic_energy": "Na 35%, O 28%, Lu 21%"}, {"frequency_cm-1": 185, "symmetry": "Bg", "relative_intensity": null, "raman_active": true, "kinetic_energy": "O 49%, Na 30%, Lu 17%"}, {"frequency_cm-1": 188, "symmetry": "Ag", "relative_intensity": null, "raman_active": true, "kinetic_energy": "Na 42%, O 42%, Lu 16%"}, {"frequency_cm-1": 190, "symmetry": "Au (∥ b)", "relative_intensity": 0, "raman_active": false, "kinetic_energy": "Lu 50%, O 29%, Te 15%"}, {"frequency_cm-1": 193, "symmetry": "Bu (⊥ b)", "relative_intensity": 8, "raman_active": false, "kinetic_energy": "Te 38%, O 21%, Lu 20%"}, {"frequency_cm-1": 219, "symmetry": "Ag", "relative_intensity": null, "raman_active": true, "kinetic_energy": "O 45%, Na 43%"}, {"frequency_cm-1": 221, "symmetry": "Bg", "relative_intensity": null, "raman_active": true, "kinetic_energy": "O 65%, Na 22%"}, {"frequency_cm-1": 242, "symmetry": "Bu (⊥ b)", "relative_intensity": 0, "raman_active": false, "kinetic_energy": "O 52%, Na 30%"}, {"frequency_cm-1": 243, "symmetry": "Au (∥ b)", "relative_intensity": 6, "raman_active": false, "kinetic_energy": "O 51%, Te 21%, Na 15%", "motion": "bends B₂TeO₁₀ groups"}, {"frequency_cm-1": 250, "symmetry": "Ag", "relative_intensity": null, "raman_active": true, "kinetic_energy": "O 79%, Na 16%", "motion": "bends B₂TeO₁₀ groups"}, {"frequency_cm-1": 269, "symmetry": "Bg", "relative_intensity": null, "raman_active": true, "kinetic_energy": "O 81%, Na 16%", "motion": "bends B₂TeO₁₀ groups"}, {"frequency_cm-1": 270, "symmetry": "Bu (⊥ b)", "relative_intensity": 7, "raman_active": false, "kinetic_energy": "O 66%, Te 22%", "motion": "bends B₂TeO₁₀ groups"}, {"frequency_cm-1": 271, "symmetry": "Au (∥ b)", "relative_intensity": 3, "raman_active": false, "kinetic_energy": "O 86%", "motion": "bends B₂TeO₁₀ groups"}, {"frequency_cm-1": 276, "symmetry": "Bu (⊥ b)", "relative_intensity": 1, "raman_active": false, "kinetic_energy": "O 82%", "motion": "bends B₂TeO₁₀ groups"}, {"frequency_cm-1": 279, "symmetry": "Ag", "relative_intensity": null, "raman_active": true, "kinetic_energy": "O 91%", "motion": "bends B₂TeO₁₀ groups"}, {"frequency_cm-1": 284, "symmetry": "Au (∥ b)", "relative_intensity": 0, "raman_active": false, "kinetic_energy": "O 80%", "motion": "bends B₂TeO₁₀ groups"}, {"frequency_cm-1": 288, "symmetry": "Bg", "relative_intensity": null, "raman_active": true, "kinetic_energy": "O 84%", "motion": "stretches Lu–O"}, {"frequency_cm-1": 291, "symmetry": "Au (∥ b)", "relative_intensity": 7, "raman_active": false, "kinetic_energy": "O 60%", "motion": "bends B₂TeO₁₀ groups"}, {"frequency_cm-1": 296, "symmetry": "Bu (⊥ b)", "relative_intensity": 11, "raman_active": false, "kinetic_energy": "O 77%", "motion": "bends B₂TeO₁₀ groups"}, {"frequency_cm-1": 304, "symmetry": "Ag", "relative_intensity": null, "raman_active": true, "kinetic_energy": "O 96%", "motion": "bends B₂TeO₁₀ groups"}, {"frequency_cm-1": 308, "symmetry": "Au (∥ b)", "relative_intensity": 2, "raman_active": false, "kinetic_energy": "O 93%", "motion": "bends B₂TeO₁₀ groups"}, {"frequency_cm-1": 313, "symmetry": "Bg", "relative_intensity": null, "raman_active": true, "kinetic_energy": "O 95%", "motion": "bends B₂TeO₁₀ groups"}, {"frequency_cm-1": 315, "symmetry": "Bg", "relative_intensity": null, "raman_active": true, "kinetic_energy": "O 95%", "motion": "bends B₂TeO₁₀ groups"}, {"frequency_cm-1": 320, "symmetry": "Ag", "relative_intensity": null, "raman_active": true, "kinetic_energy": "O 94%", "motion": "bends B₂TeO₁₀ groups"}, {"frequency_cm-1": 323, "symmetry": "Bu (⊥ b)", "relative_intensity": 2, "raman_active": false, "kinetic_energy": "O 90%", "motion": "bends B₂TeO₁₀ groups"}, {"frequency_cm-1": 354, "symmetry": "Ag", "relative_intensity": null, "raman_active": true, "kinetic_energy": "O 87%", "motion": "stretches Lu–O"}, {"frequency_cm-1": 366, "symmetry": "Bg", "relative_intensity": null, "raman_active": true, "kinetic_energy": "O 89%", "motion": "bends B₂TeO₁₀ groups"}, {"frequency_cm-1": 369, "symmetry": "Bu (⊥ b)", "relative_intensity": 7, "raman_active": false, "kinetic_energy": "O 80%", "motion": "bends B₂TeO₁₀ groups"}, {"frequency_cm-1": 377, "symmetry": "Au (∥ b)", "relative_intensity": 0, "raman_active": false, "kinetic_energy": "O 78%", "motion": "bends B₂TeO₁₀ groups"}, {"frequency_cm-1": 385, "symmetry": "Ag", "relative_intensity": null, "raman_active": true, "kinetic_energy": "O 81%", "motion": "bends B₂TeO₁₀ groups"}, {"frequency_cm-1": 385, "symmetry": "Au (∥ b)", "relative_intensity": 16, "raman_active": false, "kinetic_energy": "O 71%, Te 23%", "motion": "bends B₂TeO₁₀ groups"}, {"frequency_cm-1": 387, "symmetry": "Bg", "relative_intensity": null, "raman_active": true, "kinetic_energy": "O 84%", "motion": "bends B₂TeO₁₀ groups"}, {"frequency_cm-1": 399, "symmetry": "Au (∥ b)", "relative_intensity": 0, "raman_active": false, "kinetic_energy": "O 81%, Te 15%", "motion": "bends B₂TeO₁₀ groups"}, {"frequency_cm-1": 400, "symmetry": "Bu (⊥ b)", "relative_intensity": 24, "raman_active": false, "kinetic_energy": "O 65%, Te 25%", "motion": "bends B₂TeO₁₀ groups"}, {"frequency_cm-1": 401, "symmetry": "Bg", "relative_intensity": null, "raman_active": true, "kinetic_energy": "O 90%", "motion": "bends B₂TeO₁₀ groups"}, {"frequency_cm-1": 407, "symmetry": "Ag", "relative_intensity": null, "raman_active": true, "kinetic_energy": "O 93%", "motion": "bends B₂TeO₁₀ groups"}, {"frequency_cm-1": 407, "symmetry": "Bu (⊥ b)", "relative_intensity": 1, "raman_active": false, "kinetic_energy": "O 95%", "motion": "bends B₂TeO₁₀ groups"}, {"frequency_cm-1": 414, "symmetry": "Au (∥ b)", "relative_intensity": 0, "raman_active": false, "kinetic_energy": "O 88%", "motion": "bends B₂TeO₁₀ groups"}, {"frequency_cm-1": 417, "symmetry": "Bu (⊥ b)", "relative_intensity": 18, "raman_active": false, "kinetic_energy": "O 89%", "motion": "bends B₂TeO₁₀ groups"}, {"frequency_cm-1": 481, "symmetry": "Bu (⊥ b)", "relative_intensity": 3, "raman_active": false, "kinetic_energy": "O 83%", "motion": "bends B₂TeO₁₀ groups"}, {"frequency_cm-1": 484, "symmetry": "Au (∥ b)", "relative_intensity": 13, "raman_active": false, "kinetic_energy": "O 84%", "motion": "bends B₂TeO₁₀ groups"}, {"frequency_cm-1": 485, "symmetry": "Ag", "relative_intensity": null, "raman_active": true, "kinetic_energy": "O 99%", "motion": "bends B₂TeO₁₀ groups"}, {"frequency_cm-1": 514, "symmetry": "Bg", "relative_intensity": null, "raman_active": true, "kinetic_energy": "O 97%", "motion": "bends B₂TeO₁₀ groups"}, {"frequency_cm-1": 594, "symmetry": "Ag", "relative_intensity": null, "raman_active": true, "kinetic_energy": "O 99%", "motion": "stretches Te–O antisymmetrically"}, {"frequency_cm-1": 614, "symmetry": "Bg", "relative_intensity": null, "raman_active": true, "kinetic_energy": "O 90%", "motion": "bends B₂TeO₁₀ groups"}, {"frequency_cm-1": 616, "symmetry": "Bu (⊥ b)", "relative_intensity": 5, "raman_active": false, "kinetic_energy": "O 85%", "motion": "bends B₂TeO₁₀ groups"}, {"frequency_cm-1": 616, "symmetry": "Au (∥ b)", "relative_intensity": 0, "raman_active": false, "kinetic_energy": "O 89%", "motion": "bends B₂TeO₁₀ groups"}, {"frequency_cm-1": 617, "symmetry": "Ag", "relative_intensity": null, "raman_active": true, "kinetic_energy": "O 91%", "motion": "bends B₂TeO₁₀ groups"}, {"frequency_cm-1": 637, "symmetry": "Bu (⊥ b)", "relative_intensity": 30, "raman_active": false, "kinetic_energy": "O 89%", "motion": "stretches Te–O antisymmetrically"}, {"frequency_cm-1": 647, "symmetry": "Bg", "relative_intensity": null, "raman_active": true, "kinetic_energy": "O 96%", "motion": "stretches Te–O"}, {"frequency_cm-1": 648, "symmetry": "Bu (⊥ b)", "relative_intensity": 3, "raman_active": false, "kinetic_energy": "O 87%", "motion": "stretches Te–O antisymmetrically"}, {"frequency_cm-1": 649, "symmetry": "Ag", "relative_intensity": null, "raman_active": true, "kinetic_energy": "O 91%", "motion": "stretches Te–O symmetrically"}, {"frequency_cm-1": 653, "symmetry": "Au (∥ b)", "relative_intensity": 0, "raman_active": false, "kinetic_energy": "O 85%"}, {"frequency_cm-1": 656, "symmetry": "Bg", "relative_intensity": null, "raman_active": true, "kinetic_energy": "O 96%", "motion": "stretches Te–O"}, {"frequency_cm-1": 674, "symmetry": "Au (∥ b)", "relative_intensity": 3, "raman_active": false, "kinetic_energy": "O 86%", "motion": "stretches Te–O antisymmetrically"}, {"frequency_cm-1": 698, "symmetry": "Au (∥ b)", "relative_intensity": 15, "raman_active": false, "kinetic_energy": "O 92%", "motion": "stretches Te–O antisymmetrically"}, {"frequency_cm-1": 708, "symmetry": "Bg", "relative_intensity": null, "raman_active": true, "kinetic_energy": "O 96%", "motion": "stretches Te–O symmetrically"}, {"frequency_cm-1": 713, "symmetry": "Bu (⊥ b)", "relative_intensity": 4, "raman_active": false, "kinetic_energy": "B 55%, O 44%", "motion": "bends B₂TeO₁₀ groups"}, {"frequency_cm-1": 714, "symmetry": "Au (∥ b)", "relative_intensity": 6, "raman_active": false, "kinetic_energy": "B 70%, O 29%", "motion": "bends B₂TeO₁₀ groups"}, {"frequency_cm-1": 725, "symmetry": "Ag", "relative_intensity": null, "raman_active": true, "kinetic_energy": "O 94%", "motion": "stretches Te–O symmetrically"}, {"frequency_cm-1": 745, "symmetry": "Ag", "relative_intensity": null, "raman_active": true, "kinetic_energy": "B 70%, O 29%", "motion": "bends B₂TeO₁₀ groups"}, {"frequency_cm-1": 746, "symmetry": "Bg", "relative_intensity": null, "raman_active": true, "kinetic_energy": "B 74%, O 26%", "motion": "bends B₂TeO₁₀ groups"}, {"frequency_cm-1": 765, "symmetry": "Bu (⊥ b)", "relative_intensity": 8, "raman_active": false, "kinetic_energy": "O 75%, B 16%", "motion": "stretches Te–O antisymmetrically"}, {"frequency_cm-1": 946, "symmetry": "Au (∥ b)", "relative_intensity": 1, "raman_active": false, "kinetic_energy": "O 94%", "motion": "stretches B–O"}, {"frequency_cm-1": 948, "symmetry": "Bu (⊥ b)", "relative_intensity": 6, "raman_active": false, "kinetic_energy": "O 95%", "motion": "stretches B–O"}, {"frequency_cm-1": 961, "symmetry": "Bg", "relative_intensity": null, "raman_active": true, "kinetic_energy": "O 96%", "motion": "stretches B–O"}, {"frequency_cm-1": 963, "symmetry": "Ag", "relative_intensity": null, "raman_active": true, "kinetic_energy": "O 95%", "motion": "stretches B–O"}, {"frequency_cm-1": 1188, "symmetry": "Bu (⊥ b)", "relative_intensity": 68, "raman_active": false, "kinetic_energy": "B 69%, O 31%", "motion": "stretches B–O"}, {"frequency_cm-1": 1193, "symmetry": "Au (∥ b)", "relative_intensity": 2, "raman_active": false, "kinetic_energy": "B 69%, O 31%", "motion": "stretches B–O"}, {"frequency_cm-1": 1206, "symmetry": "Ag", "relative_intensity": null, "raman_active": true, "kinetic_energy": "B 67%, O 33%", "motion": "stretches B–O"}, {"frequency_cm-1": 1226, "symmetry": "Bg", "relative_intensity": null, "raman_active": true, "kinetic_energy": "B 67%, O 33%", "motion": "stretches B–O"}, {"frequency_cm-1": 1354, "symmetry": "Bg", "relative_intensity": null, "raman_active": true, "kinetic_energy": "B 73%, O 27%", "motion": "stretches B–O antisymmetrically"}, {"frequency_cm-1": 1356, "symmetry": "Ag", "relative_intensity": null, "raman_active": true, "kinetic_energy": "B 73%, O 27%", "motion": "stretches B–O antisymmetrically"}, {"frequency_cm-1": 1364, "symmetry": "Au (∥ b)", "relative_intensity": 18, "raman_active": false, "kinetic_energy": "B 74%, O 26%", "motion": "stretches B–O antisymmetrically"}, {"frequency_cm-1": 1379, "symmetry": "Bu (⊥ b)", "relative_intensity": 100, "raman_active": false, "kinetic_energy": "B 74%, O 26%", "motion": "stretches B–O antisymmetrically"}]}, "ground_state": {"method": "r²SCAN", "program": "dft", "energy_above_hull_meV_per_atom": 0, "magnetic_order": "none"}, "notes_on_the_results": {"notes": ["The Born charges, as means over directions and each element's atoms, are 1.14 for Na, 3.71 for Lu, 2.25 for B, 4.94 for Te and −1.91 for O. A line's dipole needn't follow from the mean Born charges, since their principal values run from 0.76 to 3.34 for B and from −3.44 to −1.05 for O."]}, "run_times": {"this_property": ["r²SCAN DFPT Γ-point phonons, permittivity and Born charges with their ground state (34 atoms, 24 k-points, further k-points of its own for the field's response): 6.9 min on 16 vCPUs (Intel Xeon)."]}}